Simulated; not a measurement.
{"property": "capture of carriers at a defect's level", "host": "monoclinic HfO₂", "formula": "HfO2", "space_group": "P2_1/c", "defect": "Sn on a site of Hf next to an interstitial H", "symbol": "Sn_Hf–H_i", "level": "(+1/0)", "series": ["Capture at the levels of Sn_Hf–H_i in monoclinic HfO₂", "Capture at the (+1/0) level of Sn_Hf in monoclinic HfO₂, alone and with a neighbouring defect", "Capture at the (+1/0) level of H_i in monoclinic HfO₂, alone and with a neighbouring defect"], "method": "Every value is calculated by DFT, and not measured, in our plane-wave PAW DFT code. Each is under its method's name: the screened hybrid HSE06; DD-r²SCAN, which is r²SCAN with a share of 1/ε∞ = 0.22 of unscreened exact exchange; the middle-range hybrid HISS; or plain r²SCAN, whose gap is too narrow. The cell has 144 sites, on r²SCAN's lattice, with one mean-value k-point and smooth cutoffs centred on 510 eV (HSE06 and HISS) and 540 eV (DD-r²SCAN and r²SCAN). Each charge's start came from a search of many sites, shapes and spins in r²SCAN and HSE06, on an earlier build. HSE06 relaxed those starts. To find two states that a downhill path joins, one charge's structure is then given the other charge and relaxed. Each method relaxed both states at those spins, and followed each along the line through the minima, with closed shells kept unpolarised. Lower electronic states were searched for at both minima's structures, and not at the other points. The points take a looser SCF tolerance than the default, which moved a test's energy by under 0.2 meV. Where the carrier leaves its orbital on the defect, the difference of the two curves is extended as a straight line. Levels have Kumagai and Oba's correction (Phys. Rev. B 89, 195205), and count from that method's own band edges. The ions beyond the cell are added, as a second vibration that a point charge displaces, to the relaxation energies, Huang–Rhys factors, light, barriers and cross-sections. Cross-sections follow Alkauskas, Yan and Van de Walle (Phys. Rev. B 90, 075202), on each method's anharmonic curves. All take HSE06's electron–phonon coupling with the bands within 26 meV of the edge, uncorrected for the cell's charge, and a point charge's Sommerfeld factor at HSE06's harmonic mean mass. That analysis is by our own code. There is no spin–orbit coupling, dispersion term, vibrational entropy or narrowing of the gap by vibrations.", "lab_check": {"result": "This kind missed most of the marks that were set before it was compared with measurements. Only its levels passed. The figures are HSE06's, mostly for Si, Ge and GaN, and no gate oxide or silicon nitride was checked.", "levels": "Passed in HSE06 and DD-r²SCAN, and missed in the other two. 55 of 57 were found, and missed by 0.13 eV on average (10% of the gap), and by up to 0.67. DD-r²SCAN's missed by 0.13, HISS's by 0.18 and r²SCAN's by 0.28. Differences within a host missed by 0.14 eV, which is 90% of their mean size, though those over 0.2 eV had the right sign in 93% of pairs. The only three in oxides (Ga₂O₃ and ZnO) were all about 0.4 eV too shallow (34 to 71% of their depth). HSE06's gaps of GaN and AlN are 8% too narrow, and the other hybrids' 5 to 16% too wide. Oxides' gaps may be further off.", "relaxation_energies": "Missed. 20 were too large by 0.17 eV on average (53% of the measured mean), as an offset and not a factor, and the other hybrids' were larger still. In GaN about 0.07 eV of that comes from how the measured ones are defined. Changes within a host were good to 28%, and those over 0.1 eV had the right sign in 96% of pairs. Ten phonon energies were 37% too low, largely as they leave out the ions beyond the cell.", "light": "Missed. All 16 energies were too low, by 0.45 eV on average (17%; DD-r²SCAN's missed by 12% and HISS's by 11%) and by up to 1.3 in ZnO, though changes over 0.2 eV within a host all had the right sign. Ten widths in GaN were within 11% on average, but their order was unreliable.", "cross_sections": "Missed badly. 30 of 44 got a value. The 16 that release under three times their relaxation energy were off by a median factor of 10, and by up to 10⁵. The other 14 were off by a median factor of about 6,000, and by up to 10¹⁰ or more, nearly all too low, as were all 7 at attractive centres.", "barriers": "Missed. The cross-sections' own had a value for only 11, which missed by 0.02 eV on average, or as much as their size. Of the 16 classical barriers on the curves, 8 were under 0.1 eV, and the rest were 0.12 to 2.3 eV. So a high barrier or a small cross-section here doesn't show that the real capture is slow."}, "known_error": "A random sample, of 69 levels of 25 defects, was repeated in HSE06 in a cell about twice as large, at one k-point. In gaps over 2 eV the levels moved by 0.3% of the gap on average, the relaxation energies by 1.5% of their mean and the barriers by 5% of theirs. In narrower gaps those were 1.3%, 7% and 27%, the last mostly in a few cases. Cross-sections typically moved under twofold, but at worst by over 10⁵ (in Ge). By the later, fuller set of those repeats, about one in nine distances between the minima, and one in seven Huang–Rhys factors, moved by 10% or more. Searching 26 crossings in all coordinates changed their barriers by about 20% of their mean, and lowered 5 by over 0.1 eV. In a small cell, VASP's HSE06 repeated 172 sums of the two relaxation energies to 0.3% of their mean in the wider gaps, and to 0.5% in the narrower. In one more it ended in another electronic state, and was 55% higher. A barrier that rests on an extended curve is rough. Searching 61 defects again, with three times the random moves, found a lower state at 7 of their 183 stable charges (4%).", "definitions": "Q is the mass-weighted distance along the straight line from the higher charge's minimum (x = 0) to the lower's (x = 1). A charge's relaxation energy is its energy at the other's structure above its own minimum. Its phonon energy is from the cell's curvature along Q about that minimum, and its Huang–Rhys factor counts the phonons in its relaxation. A barrier on the curves is the least classical energy at which the two states meet, with the carrier at its band's edge. Tunnelling or a crossing off the line can make a real activation energy far lower, and a repulsive centre's field adds to it. Marcus's is (released − λ)²/4λ, for the mean relaxation energy λ, where the two are within twofold. A capture is inverted if it releases more than the final charge's relaxation energy. Light's energies are vertical ones, between the level and that band's edge. They're given where they lie in the gap and both charges keep the carrier on the defect, and don't show that it glows. A width is at half height, for a Gaussian. It takes one vibration along the line for all those in the cell, and so is narrower than they would give wherever soft and stiff ones both take part. A cross-section is for direct capture by many phonons alone, into one final structure, and is the coefficient over √(3kT/m), with the density-of-states mass. It leaves out capture through excited or hydrogen-like states, other vibrations, Auger capture and light, so a real one can be far larger. The carrier is taken to be in its band, though many oxides trap holes by themselves. A host's atom between the sites, with an empty site beside it, has sometimes just swung aside by about 1 Å, with its bonds whole. A small v is a vacancy.", "notes_with_values_in_HSE06_unless_they_name_another_method": ["In this host HSE06 traps a hole with no defect, about 0.11 eV from its band's edge. So a defect binds one only by as much as its level is deeper than that.", "Some of these results are doubtful; see the notes after them."], "band_gap_eV": {"HSE06": 5.72, "DD-r²SCAN": 6.58, "HISS": 6.58, "r²SCAN": 4.59}, "level_above_valence_band_eV": {"HSE06": 4.46, "DD-r²SCAN": 5.02, "HISS": 5.21, "r²SCAN": 3.7}, "distance_between_the_minima_u½Å": {"HSE06": 2.06, "DD-r²SCAN": 2.21, "HISS": 2.21, "r²SCAN": 1.98}, "longest_move_of_an_atom_Å": {"HSE06": 0.17, "DD-r²SCAN": 0.18, "HISS": 0.19, "r²SCAN": 0.16}, "part_of_each_relaxation_energy_from_ions_beyond_the_cell_eV": 0.28, "states": [{"charge": 1, "net_spin_μB": 0, "structure_in_HSE06": "One H lies between the sites, with 1 O at 0.97 Å. One Sn lies on a 7-fold site of Hf, with 7 O at 2.01 to 2.35 Å and 1 H at 2.57 Å. Those two atoms are 2.57 Å apart.", "relaxation_energy_eV": {"HSE06": 1.36, "DD-r²SCAN": 1.46, "HISS": 1.54, "r²SCAN": 1.24}, "phonon_energy_meV": {"HSE06": 50, "DD-r²SCAN": 49, "HISS": 51, "r²SCAN": 49}, "Huang_Rhys_factor": {"HSE06": 25.0, "DD-r²SCAN": 27.0, "HISS": 28.0, "r²SCAN": 23.0}}, {"charge": 0, "net_spin_μB": 1, "structure_in_HSE06": "One H lies between the sites, with 1 O at 0.97 Å. One Sn lies on a 7-fold site of Hf, with 7 O at 2.05 to 2.57 Å. Those two atoms are 2.67 Å apart.", "relaxation_is_a_rough_one_from_an_extended_curve_in": "r²SCAN", "relaxation_energy_eV": {"HSE06": 1.13, "DD-r²SCAN": 1.2, "HISS": 1.29, "r²SCAN": 0.99}, "phonon_energy_meV": {"HSE06": 42, "DD-r²SCAN": 41, "HISS": 43, "r²SCAN": 40}, "Huang_Rhys_factor": {"HSE06": 24.0, "DD-r²SCAN": 26.0, "HISS": 27.0, "r²SCAN": 21.0}}], "electron_capture": {"reaction": "Sn_Hf–H_i(+1) + e⁻ → Sn_Hf–H_i(0)", "centre": "attractive", "energy_released_eV": {"HSE06": 1.26, "DD-r²SCAN": 1.56, "HISS": 1.37, "r²SCAN": 0.89}, "barrier_rests_on_an_extended_curve_in": "HSE06, DD-r²SCAN, HISS and r²SCAN", "barrier_on_the_curves_eV": {"HSE06": 0.01, "DD-r²SCAN": 0.05, "HISS": 0.0, "r²SCAN": 0.0}, "Marcus's_barrier_eV": {"HSE06": 0.0, "DD-r²SCAN": 0.01, "HISS": 0.0, "r²SCAN": 0.01}, "emitted_light_eV": {"HSE06": 0.13, "DD-r²SCAN": 0.36, "HISS": 0.07}, "absorbed_light_that_frees_the_carrier_eV": {"HSE06": 2.62, "DD-r²SCAN": 3.02, "HISS": 2.91, "r²SCAN": 2.13}, "doubts_on_the_cross_section": "A value over 2.7e-14 cm² passes what s-wave scattering allows at 300 K, so it only shows that the capture is very fast.", "direct_multiphonon_cross_section_at_300_K_cm²": {"HSE06": 5.4e-13, "DD-r²SCAN": 2.6e-13, "HISS": 6.6e-13, "r²SCAN": 4.9e-13}, "its_range_among_the_hybrids_in_decades": 0.4, "in_HSE06": {"coupling_eV_per_u½Å": 0.069, "coupling_taken_at": "Sn_Hf–H_i(0)", "Sommerfeld_factor_at_300_K": 10.0, "coefficient_at_300_K_cm³_per_s": 5e-06, "cross_section_cm²": {"150 K": 1.1e-12, "450 K": 3.4e-13}, "its_activation_energy_near_300_K_eV": -0.03}}, "hole_capture": {"reaction": "Sn_Hf–H_i(0) + h⁺ → Sn_Hf–H_i(+1)", "centre": "neutral", "energy_released_eV": {"HSE06": 4.46, "DD-r²SCAN": 5.02, "HISS": 5.21, "r²SCAN": 3.7}, "barrier_on_the_curves_eV": {"DD-r²SCAN": "over 2.5", "HISS": "over 2.5"}, "Marcus's_barrier_eV": {"HSE06": 2.07, "DD-r²SCAN": "over 2.5", "HISS": "over 2.5", "r²SCAN": 1.5}, "emitted_light_eV": {"HSE06": 3.1, "DD-r²SCAN": 3.56, "HISS": 3.67, "r²SCAN": 2.46}, "its_width_at_0_K_eV": {"HSE06": 0.62, "DD-r²SCAN": 0.63, "HISS": 0.65, "r²SCAN": 0.6}, "absorbed_light_that_frees_the_carrier_eV": {"HSE06": 5.59, "DD-r²SCAN": 6.22, "HISS": 6.5}, "doubts_on_the_cross_section": "In HSE06 the capture releases over three times its relaxation energy, where one vibration gives far too little, and other routes usually take over.", "direct_multiphonon_cross_section_at_300_K_cm²": {"HSE06": "under 1e-24", "DD-r²SCAN": "under 1e-24", "HISS": "under 1e-24", "r²SCAN": "under 1e-24"}, "in_HSE06": {"coupling_eV_per_u½Å": 0.0058, "coupling_taken_at": "Sn_Hf–H_i(+1)", "Sommerfeld_factor_at_300_K": 1.0}}, "agreement_between_methods": {"the_level_lies": {"in the gap's upper half": "HSE06, DD-r²SCAN, HISS and r²SCAN"}, "the_lower_barrier_on_the_curves_is": {"the electron's": "HSE06, DD-r²SCAN, HISS and r²SCAN"}, "the_electron's_capture_is": {"inverted": "HSE06, DD-r²SCAN and HISS", "not inverted": "r²SCAN"}, "the_hole's_capture_is": {"inverted": "HSE06, DD-r²SCAN, HISS and r²SCAN"}, "range_of_λ_among_the_hybrids_as_percent_of_its_mean": 13}, "atoms_in_HSE06": {"orbital_that_takes_the_carrier": "By Löwdin's projections at x = 0.5 and one k-point, which can make like atoms differ, it has 46% on Sn1 (mostly s) and 6% on O4 (mostly p), and 3% on the half of the atoms that is furthest from the defect.", "bonds_and_near_distances_that_change_most_Å_from_+1_to_0": ["O5–Sn1 2.109 → 2.333", "O9–Sn1 2.351 → 2.567", "O4–Sn1 2.075 → 2.234", "O1–Sn1 2.173 → 2.292", "Hf5–O4 2.281 → 2.168", "Hf3–O5 2.300 → 2.215"], "columns": "atom | place at x = 0, in Å from the defect's middle | move to x = 1, in Å | moments at x = 0 and 1, in μB | Bader charges likewise", "nearest_atoms": ["H1 | 0.38 1.23 -0.08 | 0.00 0.07 -0.01 | 0.00 0.00 | 0.60 0.59", "Sn1 | -0.38 -1.23 0.08 | 0.06 -0.05 0.01 | 0.00 0.41 | 2.62 2.10", "O1 | 0.77 0.50 -0.59 | 0.03 0.10 -0.02 | 0.00 0.06 | -1.30 -1.31", "O3 | 1.41 -2.14 0.24 | 0.09 -0.05 0.06 | 0.00 0.07 | -1.34 -1.35", "O5 | -1.89 -0.04 0.94 | -0.10 0.08 0.11 | 0.00 0.06 | -1.39 -1.40", "O6 | -1.42 -2.68 1.21 | -0.05 -0.05 0.02 | 0.00 0.04 | -1.39 -1.39", "O7 | 0.40 -0.47 1.90 | 0.02 0.00 0.06 | 0.00 0.04 | -1.35 -1.35", "O8 | -0.96 2.58 -1.41 | 0.00 0.02 -0.01 | 0.00 0.00 | -1.41 -1.41", "O9 | -1.43 -0.06 -1.67 | -0.09 0.09 -0.10 | 0.00 0.05 | -1.39 -1.39", "Hf1 | 2.71 1.52 -0.44 | 0.00 0.01 -0.01 | 0.00 0.01 | 2.76 2.75", "O10 | -1.41 2.48 1.19 | 0.03 0.03 -0.01 | 0.00 0.00 | -1.42 -1.42", "Hf2 | 0.08 1.08 -2.68 | -0.01 0.00 0.00 | 0.00 0.01 | 2.77 2.77", "Hf3 | -0.77 1.04 2.64 | -0.02 -0.01 0.00 | 0.00 0.01 | 2.77 2.76", "Hf4 | -3.01 -1.55 2.19 | 0.01 0.01 0.00 | 0.00 0.01 | 2.77 2.77", "Hf5 | 0.10 -4.14 -2.61 | -0.02 0.01 0.00 | 0.00 0.01 | 2.77 2.77"]}, "curves_in_HSE06": {"columns": "x | Q in u½Å | the cell's energy in eV above its own minimum, of Sn_Hf–H_i(+1) | of Sn_Hf–H_i(0). Brackets mark a point that the curve leaves out, as one charge's electrons are changing their state there or before it, and a dash one that wasn't obtained.", "points": ["-1.27 | -2.62 | 2.633 | –", "-0.97 | -1.99 | 1.427 | –", "-0.66 | -1.36 | 0.624 | –", "-0.34 | -0.71 | 0.159 | (1.320)", "0.00 | 0.00 | 0.000 | 0.849", "0.25 | 0.52 | 0.076 | 0.501", "0.50 | 1.03 | 0.290 | 0.227", "0.75 | 1.55 | 0.628 | 0.057", "1.00 | 2.06 | 1.075 | 0.000", "1.39 | 2.87 | 1.966 | 0.138", "1.82 | 3.76 | 3.171 | 0.591", "2.27 | 4.69 | 4.662 | 1.387", "2.76 | 5.71 | 6.477 | 2.584"]}, "host_crystal": {"primitive_cell_Å": ["5.1136 0.0000 -0.0068", "0.0000 5.1816 0.0000", "-0.8647 0.0000 5.2237"], "supercell_matrix": [[-1, 2, -1], [1, 2, 1], [2, -1, -1]], "nearest_image_Å": 12.4, "means_over_directions_in_r²SCAN": {"optical_permittivity": 4.55, "static_permittivity": 17.6, "mean_longitudinal_optical_phonon_meV": 83}, "masses_of_one_band_and_valley_in_HSE06": {"electron": {"density_of_states": 1.6, "harmonic_mean": 1.3}, "hole": {"density_of_states": 3.1, "harmonic_mean": 2.7}}}, "notes_on_the_results": {"notes_with_values_in_HSE06_unless_they_name_another_method": ["Sn_Hf–H_i(0) is never the lowest charge (a negative U), by at least 0.41 eV: +1 and -1 are equal at 4.05 eV from the valence band's edge."]}, "run_times": ["HSE06 relaxation and search for lower electronic states in our DFT code, 3 runs (145 atoms): 29 to 33 s each on one H100.", "HSE06 in our DFT code: both charges' relaxations, the points of both curves, and the searches for lower electronic states (145 atoms): 210 s on one H100.", "HSE06 relaxation of the perfect supercell, and band edges in the primitive cell, in our DFT code (144 atoms): 19 s on one H200.", "HSE06 electron–phonon couplings with the band edges in our DFT code (145 atoms): 172 s on one H100.", "DD-r²SCAN in our DFT code: both charges' relaxations, the points of both curves, and the searches for lower electronic states (145 atoms): 334 s on one H100.", "DD-r²SCAN relaxation of the perfect supercell, and band edges in the primitive cell, in our DFT code (144 atoms): 17 s on one H200.", "HISS in our DFT code: both charges' relaxations, the points of both curves, and the searches for lower electronic states (145 atoms): 255 s on one H100.", "HISS relaxation of the perfect supercell, and band edges in the primitive cell, in our DFT code (144 atoms): 49 s on one H200.", "r²SCAN in our DFT code: both charges' relaxations, the points of both curves, and the searches for lower electronic states (145 atoms): 1,028 s on 32 vCPUs (AMD EPYC 9755).", "r²SCAN relaxation of the perfect supercell, and band edges in the primitive cell, in our DFT code (144 atoms): 20 s on 32 vCPUs (AMD EPYC)."]}